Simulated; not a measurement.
{"formula": "SrAgGa", "space_group": "P-6m2", "property": "surface energy and work function", "of": {"face": "(1 1 -2 2)", "termination": "SrAgGa, with SrAgGa at 1.55 Å beneath it as cut"}, "method": {"name": "r²SCAN on a slab", "program": "dft", "known_error": "In our r²SCAN tests, work functions were 0.2 eV too low on average and up to 0.7 (37 faces of 16 crystals), and five elements' mean surface energies within 21% of measurement; compounds' are untested."}, "notes": ["The surface stress is rough: in our test on one face of a metal, it went from 0.8 to 1.9 N/m with the mesh and the thickness.", "The cut breaks 12.0 Sr–Ag (3.39 Å), 12.0 Sr–Ga (3.39 Å) and 4.0 Ag–Ga (2.67 Å) bonds per nm², for the two new faces together.", "The slab is bare and stoichiometric. A learned potential (PET-OMat) chose its cut and starting positions, from which r²SCAN relaxed it, with its middle held. A reconstruction may have been missed, and no other thickness was tried."], "values": {"surface_energy_J_per_m2": 0.73, "work_function_eV": 2.88, "tensile_surface_stress_averaged_over_directions_N_per_m": 0.4, "outer_atoms_move_out_from_slab_middle_A": {"Ga": -0.63, "Ag": -0.36, "Sr": 0.07}}, "structure": {"cell": {"a": 4.631, "c": 4.16}, "sites": [["Sr", "1a", 0, 0, 0], ["Ag", "1d", "1/3", "2/3", 0.5], ["Ga", "1f", "2/3", "1/3", 0.5]], "relaxed_in": "r²SCAN", "starting_structure": "a calculated one from the Alexandria database", "slab": {"atoms": 30, "thickness_A": 15.5, "surface_cell": {"a": 6.22, "b": 8.02, "gamma": 90.0}}}, "ground_state": {"method": "r²SCAN", "program": "dft", "energy_above_hull_meV_per_atom": 59, "magnetic_order": "none"}, "notes_on_the_results": {"notes": ["Relaxing forms new Ga–Ga bonds of 2.87 Å.", "Another cut of this face gives 0.73 J/m².", "The remaining notes are on the crystal's structure and ground state.", "Another structure of this formula, one from Alexandria in space group C2/m, lies 16 meV per atom below the crystal."]}, "run_times": {"this_property": ["The learned potential PET-OMat, first guess at the structure, which DFT may not use (3 atoms): 8 s on 4 vCPUs (Intel Xeon).", "The learned potential PET-OMat, screening and relaxations of candidate slabs, 4 runs (at most 112 atoms): from 25 s (1 face) to 3.6 min (12 faces) on 16 vCPUs, summing to 6.2 min.", "r²SCAN relaxation in a fixed cell, 6 runs (cell with vacuum): from 9 s (12 atoms, 64 k-points, 4 steps) to 1.8 min (60 atoms, 18 k-points, 5 steps) on 16 vCPUs, summing to 7.0 min.", "r²SCAN single point, 7 runs: from 15 s (12 atoms, 156 k-points, cell with vacuum) to 2.2 min (60 atoms, 36 k-points, cell with vacuum) on 16 vCPUs, summing to 5.8 min.", "r²SCAN single point, 5 runs: from 19 s (3 atoms, 2,304 k-points) to 1.8 min (6 atoms, 1,428 k-points) on 4 vCPUs (Intel Xeon), summing to 5.8 min.", "Together these used 5.4 vCPU-hours.", "These runs were for 6 cuts of its faces together."]}}